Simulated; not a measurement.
{"formula": "Cs2CdZnSb2", "space_group": "Ibam", "property": "Mössbauer parameters", "of": {"nucleus": "121Sb"}, "method": {"name": "r²SCAN+rVV10", "program": "dft", "known_error": "In our tests its isomer shifts missed 16 measured ones by 0.5 mm/s on average, and its quadrupole couplings missed 83 measured ones of various elements, three of them Sb's, by 10% in the median."}, "notes": ["The parameters are for atoms at rest. Velocities are for the γ ray of 37.13 keV. The coupling is eQVzz, for the ground level's tabulated quadrupole moment Q of −543 mb (Stone, IAEA, INDC(NDS)-0833, 2021).", "The isomer shift is against InSb, from the density at the nucleus by a straight line that is fitted to the measured shifts of 16 sites. In our tests that line put InSb itself at +0.47 mm/s, and not at zero. How well it ranks similar crystals hasn't been tested.", "Spin–orbit coupling is left out, which can move the gradients at and beside Sb. In our tests it moved some heavy elements' by next to nothing, and Bi's in Bi₂Se₃ by over half."], "caution": "The crystal's structure or ground state is in some doubt; see the notes after the results.", "structure": {"cell": {"a": 6.823, "b": 17.633, "c": 6.802}, "sites": [["Cs", "8j", 0.2404, 0.1753, 0], ["Cd", "4a", 0, 0, 0.25], ["Zn", "4b", 0.5, 0, 0.25], ["Sb", "8j", 0.231, 0.4107, 0]], "relaxed_in": "r²SCAN+rVV10", "starting_structure": "a calculated one from the Alexandria database"}, "values": {"sites": {"Sb": {"isomer_shift_mm_per_s": 0.47, "quadrupole_coupling_mm_per_s": 2.92, "Vzz_1e21_V_per_m2": -6.67, "asymmetry": 0.27, "Vzz_axis": "at 45° to its shortest bond (to Zn)"}}}, "ground_state": {"method": "r²SCAN+rVV10", "program": "dft", "energy_above_hull_meV_per_atom": 27, "magnetic_order": "none"}, "notes_on_the_results": {"notes": ["By Löwdin's projections, Sb's valence shell holds 1.69 s and 4.22 p electrons, of which the p orbital along the axis of Vzz holds 1.46 electrons, and the two across it 1.38 each on average. These counts move charge from anions to cations, so they compare only between sites with like neighbours, and to about 0.03 electron. In our tests an imbalance of under 0.2 electron followed the gradient poorly. In a few test crystals an s electron was worth about −19 mm/s of shift, and a p electron +1.", "The remaining notes are on the crystal's structure and ground state.", "The ground state's bands, in r²SCAN+rVV10, touch or overlap only slightly, and that functional can close a real gap.", "Spin–orbit coupling takes the ground state's density of states at the Fermi level from 0.12 to 0.08 per eV per atom."]}, "run_times": {"this_property": ["r²SCAN+rVV10 single point with electric field gradients, 2 runs (12 atoms): 9 s (200 k-points) and 14 s (480 k-points) on 16 vCPUs (AMD EPYC).", "r²SCAN+rVV10 single point (12 atoms, 200 k-points): 12 s on 16 vCPUs (AMD EPYC).", "Together these used 9.3 vCPU-minutes."]}}